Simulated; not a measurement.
{"formula": "Bi2MgO4", "space_group": "C2/m", "property": "quasiparticle band gap", "method": {"name": "G₀W₀ from r²SCAN, without phonons or spin–orbit coupling, but for the values that name the coupling", "program": "dft", "known_error": "In our tests on nine simple compounds of Tl, Pb or Bi, G₀W₀ from r²SCAN was 0.3 eV too wide on average with spin–orbit coupling."}, "notes": ["For the gap with spin–orbit coupling, each band edge is moved as the coupling moves it in r²SCAN.", "Excitons absorb light below this gap: by some tens of meV in a covalent semiconductor, by up to several tenths of an eV in an oxide, and by 1 to 4 eV where molecular ions or separate groups, such as NO₂⁻ or VO₄³⁻, hold them.", "The DFT code gives the quasiparticle levels, and our own scripts extrapolate them in plane waves and k-points and interpolate them onto a denser mesh of k-points.", "Coordinates of k are in the reciprocal axes of the conventional cell."], "caution": "The crystal's structure or ground state is in some doubt; see the notes after the results.", "values": {"band_gap_eV": 3.59, "gap_type": "indirect", "valence_top_at": "near k = (0.58, 0, −0.39)", "conduction_bottom_at": "zone-boundary point k = (1, 0, 0)", "least_direct_gap_eV": 4.09, "least_direct_gap_at": "zone-boundary point k = (1, 0, 0)", "numerical_error_eV": 0.08, "quasiparticle_weight_at_valence_top": 0.77, "quasiparticle_weight_at_conduction_bottom": 0.83, "gap_between_the_same_states_in_r²SCAN_eV": 2.57, "gap_between_the_same_states_with_bare_exchange_eV": 9.6, "band_gap_with_spin_orbit_eV": 3.51, "least_direct_gap_with_spin_orbit_eV": 4.01}, "structure": {"cell": {"a": 10.306, "b": 3.365, "c": 6.701, "beta": 115.17}, "sites": [["Bi", "4i", 0.2051, 0, 0.2265], ["Mg", "2c", 0, 0, 0.5], ["O", "4i", 0.1679, 0, 0.8056], ["O", "4i", 0.3779, 0, 0.5502]], "relaxed_in": "r²SCAN", "starting_structure": "a calculated one from the Materials Project"}, "ground_state": {"method": "r²SCAN", "program": "dft", "energy_above_hull_meV_per_atom": 49, "band_gap_eV": 2.57, "band_gap_with_spin_orbit_eV": 2.49, "magnetic_order": "none"}, "notes_on_the_results": {"notes": ["On 100 k-points, with the screening and the empty bands cut off at 100 eV, G₀W₀'s gap is an unconverged 3.16 eV. Extrapolating the mesh, from 48 and 100 points, changes that by 0.00 eV. Extrapolating the basis, by runs with harder PAW files and cutoffs of up to 260 eV on a coarser mesh, and by a remainder that is fitted to higher cutoffs in small cells, changes it by +0.42 eV. An edge lies between the mesh's points, where the correction is interpolated. The numerical error is about ±0.08 eV, mostly from the basis.", "The remaining notes are on the crystal's structure and ground state.", "The crystal's relaxation began in space group C2/m with 14 atoms in the primitive cell, and ended within 0.03 Å of a smaller cell in that group.", "Another structure of this formula, one built by analogy with a form of MgSb₂O₄, in space group P4_2/mbc, lies 39 meV per atom below the crystal."]}, "run_times": {"this_property": ["G₀W₀@r²SCAN quasiparticle energies with their ground state, 4 runs (7 atoms): from 7 s (12 k-points, 271 bands, 100 eV screening cutoff) to 16 s (12 k-points, 546 bands, 165 eV screening cutoff) on 4 vCPUs (AMD EPYC), summing to 46 s.", "G₀W₀@r²SCAN quasiparticle energies with their ground state, 2 runs (7 atoms): 12 s (12 k-points, 1,041 bands, 260 eV screening cutoff) and 13 s (100 k-points, 271 bands, 100 eV screening cutoff) on 16 vCPUs (AMD EPYC).", "r²SCAN single point with band energies, 2 runs (7 atoms, 108 k-points): 5 s (bands at 2 k-points) and 6 s (bands at 35 k-points) on 4 vCPUs.", "r²SCAN+SOC single point with band energies (7 atoms, 108 k-points, with a search for the band edges over many further k-points): 12 s on 4 vCPUs (AMD EPYC 9R45).", "Together these used 11 vCPU-minutes."]}}